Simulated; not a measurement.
{"formula": "Ag2Hf(PO4)2", "space_group": "P-3", "property": "orbital make-up of the electronic states", "method": {"name": "r²SCAN, with Löwdin's projections of the states", "program": "our DFT code", "known_error": "In our tests on 61 crystals, our DFT code and VASP agreed within 0.05 eV on a centre and 1 point on a share nine times in ten, but another choice of orbitals often changes a share by 10 to 60% of itself, and typically moves a centre by 0.1 eV, or by 0.3 for an early metal's d and 0.7 for a metal's p."}, "notes": ["Our DFT code projects the states on free atoms' orbitals, made orthogonal by Löwdin's method, and our own script averages over energy, so counts and shares are approximate.", "A shell's centre is the mean energy of the middle 80% of its filled states, over all its element's atoms, and its marks are the means around their 10% and 90% points. Its count includes its share of the bonds, so a formally empty shell has one too.", "What a shell has below the lowest energy that is counted, as in the 2s bands of N, O and F, is left out, so its count can be short.", "Energies are from the valence-band top, and states are counted down to −12 eV. A shell may have gaps between its marks, so its centre is a mean and needn't be a level. Weight in a distant band can pull a mark far out, and the centre too.", "The shares of the highest filled and the lowest empty state are means over any states that are degenerate with them. Those within 0.3 eV can differ, since a flatter band nearby can outweigh that state.", "These states are calculated without spin–orbit coupling, which would split Hf 5d.", "The remaining notes are on the crystal's structure and ground state.", "r²SCAN puts Cu's and Ag's filled d levels too high, so such a compound's gap is typically 0.8 to 1.5 eV too narrow, and can close."], "caution": "Some of these results are doubtful; see the notes after them.", "values": {"filled_shells": {"Ag 4d": {"electrons_per_atom": 9.9, "centre_eV": -0.87, "lower_mark_eV": -2.5, "upper_mark_eV": -0.2}, "Hf 5d": {"electrons_per_atom": 1.7, "centre_eV": -4.84, "lower_mark_eV": -8.1, "upper_mark_eV": -1.6}, "P 3p": {"electrons_per_atom": 1.1, "centre_eV": -5.78, "lower_mark_eV": -6.9, "upper_mark_eV": -2.9}, "O 2p": {"electrons_per_atom": 5.0, "centre_eV": -3.51, "lower_mark_eV": -6.9, "upper_mark_eV": -0.9}}, "shares_within_0.3_eV_of_the_valence_band_top_percent": {"Ag 4d": 61, "O 2p": 36, "Hf 5d": 1, "the rest": 2}, "shares_within_0.3_eV_of_the_conduction_band_bottom_percent": {"O 2p": 6, "Ag 4d": 2, "Hf 5d": 1, "P 3p": 1, "the rest": 90}, "shares_of_the_highest_filled_state_percent": {"Ag 4d": 54, "O 2p": 44, "the rest": 2}, "shares_of_the_lowest_empty_state_percent": {"O 2p": 4, "Ag 4d": 3, "Hf 5d": 1, "P 3p": 1, "the rest": 92}}, "structure": {"cell": {"a": 5.025, "c": 8.416}, "sites": [["Ag", "2d", "1/3", "2/3", 0.3482], ["Hf", "1a", 0, 0, 0], ["P", "2d", "1/3", "2/3", 0.7901], ["O", "2d", "1/3", "2/3", 0.6119], ["O", "6g", 0.0652, 0.3614, 0.8556]], "relaxed_in": "r²SCAN", "starting_structure": "a calculated one, made by putting other elements into a structure from the Materials Project or the Crystallography Open Database and relaxing it with the learned potential PET-OMat"}, "ground_state": {"method": "r²SCAN", "program": "our DFT code", "energy_above_hull_meV_per_atom": 51, "magnetic_order": "none"}, "notes_on_the_results": {"notes": ["The rest of the states lies in shells that aren't named, such as most elements' outer s, or in no orbital, as between the atoms. At the conduction-band bottom it is so large that the named shells are a poor description. Most metals' empty p shells aren't projected on, so their neighbours' counts and shares take in part of that weight."]}, "run_times": {"this_property": ["Our DFT code, r²SCAN single point with density of states (13 atoms, 108 k-points, 1,183-point k-mesh for the density of states): 15 s on 16 vCPUs (AMD EPYC)."]}}